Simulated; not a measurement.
{"formula": "CaYMgIn", "space_group": "F-43m", "property": "optical response and colour of a metal", "method": {"name": "r²SCAN", "program": "dft", "known_error": "In our tests on 21 metals, its reflectance near 633 nm missed the measured one by 4 percentage points in the median, but by 19 to 28 in copper, TiN and AuAl₂, and in an earlier test by 38 in VN."}, "notes": ["The spectrum is that of independent particles, without local fields or spin–orbit coupling. The free electrons' damping isn't calculated, but taken as 0.1 eV. The transitions between bands are smeared by 0.1 eV, and their lifetimes, which would smooth peaks and dips, are left out.", "A reflectance is a flat surface's at normal incidence, and the colour is that of its mirror reflection in daylight. They and ε are means over polarisations. The film is free-standing and has that mean ε, and the sunlight is AM1.5G. The sphere is far smaller than the wavelength, and a value for a range is a mean over photon energy.", "The lowest plasmon is taken as the first energy at which ε₁ rises through zero with an ε₂ under 2, or under 5 if that zero is sharp. The strongest peak of energy loss can lie far higher. Over 8 eV ε₁ often grazes zero, so the plasmon can be many eV wide, and another zero could have counted. Its energy hasn't been tested against measurement."], "structure": {"cell": {"a": 7.615}, "sites": [["Ca", "4a", 0, 0, 0], ["Y", "4b", 0.5, 0.5, 0.5], ["Mg", "4c", 0.25, 0.25, 0.25], ["In", "4d", 0.75, 0.75, 0.75]], "relaxed_in": "r²SCAN", "starting_structure": "a calculated one from the Alexandria database"}, "values": {"unscreened_plasma_energy_of_free_electrons_eV": 2.91, "lowest_plasmon_eV": 10.37, "interband_onset_eV": null, "reflectance_percent": {"450 nm": 58, "550 nm": 54, "633 nm": 57, "650 nm": 56}, "permittivity_at_633_nm": {"ε1": -2.3, "ε2": 21}, "interband_ε2": {"0.5 eV": 28, "0.75 eV": 78, "1 eV": 22, "1.25 eV": 17, "1.5 eV": 20, "2 eV": 20, "3 eV": 12, "5 eV": 3.7}, "plasmonic_quality_−ε1/ε2_at_633_nm": 0.11, "colour_CIELAB": {"L*": 79, "a*": 3, "b*": -2, "C*": 4}, "sunlight_absorbed_by_an_opaque_piece_percent": 43, "daylight_through_a_10_nm_film_percent": 25, "absorption_of_a_small_sphere_in_water_um2_per_um3": {"400 to 700 nm": 17, "700 to 1350 nm": 6.6}, "mean_interband_ε2_from_800_to_2500_nm": 34}, "ground_state": {"method": "r²SCAN", "program": "dft", "energy_above_hull_meV_per_atom": 37, "magnetic_order": "none"}, "notes_on_the_results": {"notes": ["The mean ε₁ first rises through zero at 0.46 eV, but with an ε₂ of 35 that is too damped to count as a plasmon. The lowest zero that is sharp, or has little loss, is the plasmon at 10.37 eV.", "Up to 8 eV, the mean ε₂ of the transitions between bands has local peaks of 82 at 0.7 eV and 22 at 1.8 eV. It is already over 1 at 0.3 eV, the lowest energy that is looked at, so no onset is given. A clear window, in which it stays under 1 just above the plasmon, is looked for only where the plasmon lies under 5 eV.", "The absorption of a small sphere of it in water has no strong, clear peak between 0.5 and 5 eV, but rises to 140 μm² per μm³ by 5 eV. The sphere's plasmon needs ε₁ near −3.5 and a small ε₂."]}, "run_times": {"this_property": ["r²SCAN single point with independent-particle optics (4 atoms, 8×8×8 k-mesh, 64 bands, k·p interpolation between the k-points): 22 s on 4 vCPUs (AMD EPYC)."]}}